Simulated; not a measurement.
{"formula": "GeO2", "space_group": "C222_1", "property": "electric field gradients and quadrupole couplings", "method": {"name": "r²SCAN", "program": "dft", "known_error": "In our tests on 74 crystals, 83 quadrupole couplings of various elements lay typically 10% from the measured ones, and within 25% four times in five, though small ones can be far off."}, "notes": ["The gradients are for atoms at rest. Vzz is the tensor's principal value of largest size. A coupling is the size of eQVzz/h, for the isotope's tabulated quadrupole moment Q (Stone, IAEA, INDC(NDS)-0833, 2021). A site's number counts its element's sites in the structure's order.", "The remaining notes are on the crystal's structure and ground state.", "The gap in r²SCAN is typically 20 to 30% too narrow, by our tests."], "caution": "Some of these results are doubtful; see the notes after them.", "structure": {"cell": {"a": 5.017, "b": 9.028, "c": 8.578}, "sites": [["Ge", "8c", 0.1165, 0.1622, 0.4367], ["O", "4a", 0.7284, 0, 0], ["O", "4b", 0, 0.1375, 0.25], ["O", "8c", 0.1443, 0.1981, 0.9338]], "relaxed_in": "r²SCAN", "starting_structure": "a calculated one from the Alexandria database"}, "values": {"sites": {"Ge": {"Vzz_1e21_V_per_m2": 0.97, "asymmetry": 0.83, "isotope": "73Ge", "quadrupole_coupling_size_MHz": 4.59, "highest_NQR_line_MHz": 0.72}, "O1": {"Vzz_1e21_V_per_m2": 11.9, "asymmetry": 0.65, "Vzz_axis": "at 26° to its shortest bond (to Ge)", "isotope": "17O", "quadrupole_coupling_size_MHz": 7.38, "highest_NQR_line_MHz": 2.07}, "O2": {"Vzz_1e21_V_per_m2": 15.2, "asymmetry": 0.08, "Vzz_axis": "towards a neighbouring Ge", "isotope": "17O", "quadrupole_coupling_size_MHz": 9.43, "highest_NQR_line_MHz": 2.83}, "O3": {"Vzz_1e21_V_per_m2": 12.4, "asymmetry": 0.59, "Vzz_axis": "at 25° to its shortest bond (to Ge)", "isotope": "17O", "quadrupole_coupling_size_MHz": 7.65, "highest_NQR_line_MHz": 2.17}}}, "ground_state": {"method": "r²SCAN", "program": "dft", "energy_above_hull_meV_per_atom": 100, "magnetic_order": "none"}, "notes_on_the_results": {"notes": ["By Löwdin's projections, O1's p orbital along the axis of Vzz holds 1.49 electrons, and the two across it 1.79 each on average; O2's p orbital along the axis of Vzz holds 1.48 electrons, and the two across it 1.83 each on average; O3's p orbital along the axis of Vzz holds 1.49 electrons, and the two across it 1.79 each on average. These counts move charge from anions to cations, so they compare only between sites with like neighbours, and to about 0.03 electron. In our tests such counts followed large changes of a gradient, but not always those of about 10%.", "Where the asymmetry is near 1, Vzz's sign and axis say little.", "The remaining notes are on the crystal's structure and ground state.", "The crystal lies 100 meV per atom above another structure of this formula, one from the Materials Project in space group P4_2/mnm."]}, "run_times": {"this_property": ["r²SCAN single point with electric field gradients (12 atoms, 240 k-points): 15 s on 4 vCPUs (AMD EPYC).", "r²SCAN single point (12 atoms, 240 k-points): 29 s on 4 vCPUs (AMD EPYC).", "Together these used 2.9 vCPU-minutes."]}}